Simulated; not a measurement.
{"formula": "NaMgMn2O4", "space_group": "P-1", "property": "band gap", "method": {"name": "HSE06, without phonons or spin–orbit coupling", "program": "our DFT code", "known_error": "In our tests on 44 magnetic insulators of 3d metals, HSE06 missed the measured gap, mostly an edge of absorption, by 0.7 eV on average, and was usually too wide."}, "notes": ["Whether the gap is direct is judged in the zone of the magnetic cell, which is twice as large as the crystal's primitive cell and folds its bands.", "Excitations within a partly filled d shell can absorb light far below this gap.", "The remaining notes are on the crystal's structure and ground state.", "r²SCAN+U can choose the wrong magnetic order, or give one to a crystal that really has none."], "values": {"band_gap_eV": 2.81, "gap_type": "indirect", "least_direct_gap_eV": 3.22, "sizes_of_the_largest_moments_within_atomic_spheres_μB": {"Mn": 4.24}}, "structure": {"cell": {"a": 3.097, "b": 5.25, "c": 5.348, "alpha": 107.21, "beta": 92.16, "gamma": 92.4}, "sites": [["Na", "1a", 0, 0, 0], ["Mg", "1f", 0.5, 0, 0.5], ["Mn", "1e", 0.5, 0.5, 0], ["Mn", "1g", 0, 0.5, 0.5], ["O", "2i", 0.0034, 0.2569, 0.7199], ["O", "2i", 0.4553, 0.7301, 0.7219]], "relaxed_in": "r²SCAN+U (U = 1.7 eV on Mn)", "starting_structure": "a calculated one from the Materials Project"}, "ground_state": {"method": "r²SCAN+U", "program": "our DFT code", "energy_above_hull_meV_per_atom": 33, "band_gap_eV": 1.5, "magnetic_order": "antiferromagnetic"}, "repeats": [{"of": "a hybrid functional", "report": ["VASP repeated HSE06 on the ground state's structure, at the same band edges, and found a gap of 2.83 eV. It ran on a coarse k-mesh. Its gap is corrected by the change in our DFT code's from that mesh to a finer one, which is under 0.01 eV and is included in that figure.", "Moments in HSE06: Mn1 4.24 (4.23 before), Mn2 3.34 (3.35 before) μB, with a net moment of 0.00 μB per formula unit."], "run_times": {"this_calculation": ["Our DFT code, HSE06 single point with band energies (16 atoms, 8 k-points, bands at 2 k-points, spin-polarised): 10 s on 16 vCPUs (Intel Xeon)."]}}], "run_times": {"this_property": ["Our DFT code, HSE06 single point with band energies (16 atoms, 48 k-points, bands at 6 k-points, spin-polarised): 46 s on 16 vCPUs (Intel Xeon)."]}}